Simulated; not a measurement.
{"formula": "BaCoF5", "space_group": "P2_12_12_1", "property": "surface energy and band edges", "of": {"face": "(0 0 1)", "termination": "2 F, with BaF at 0.20 Å beneath it as cut"}, "method": {"name": "r²SCAN+U (U = 2.3 eV on Co) on a slab", "program": "dft", "known_error": "Magnets with a gap are untested, and on ten faces of other crystals ionisation energies were on average 0.8 eV too low in r²SCAN and 0.4 eV off in HSE06, and up to 1.7 and 1.1 too low. No slab in those tests had a U."}, "notes": ["The slab was started in the crystal's magnetic order, and no other was tried at the face.", "The moments are sizes, for each element's outermost atoms, however deep those lie. Each is within a sphere whose radius is about 0.4 of its atom's shortest bond, so a change in that bond at the face changes the value by that alone.", "The cut breaks 21.4 Ba–F (2.78 to 2.95 Å) bonds per nm², for the two new faces together.", "In the slab's middle, the orbitals that have a U started from the crystal's own filling. Near its faces they went on from a thinner slab's, which had started from that too. The free atoms were slightly shaken. The outer ions' other fillings weren't searched, and one may lie lower.", "The slab is bare and stoichiometric. A learned potential (PET-OMat) chose its cut and starting positions, from which r²SCAN+U relaxed it, with its middle held. A reconstruction may have been missed.", "The remaining notes are on the crystal's structure and ground state.", "In our tests on five chlorides and bromides, the gap in r²SCAN with a U was up to 1.5 eV too narrow. We have tested no fluoride, whose gap may be several eV too narrow.", "r²SCAN+U can choose the wrong magnetic order, or give one to a crystal that really has none."], "caution": "The crystal's structure or ground state is in some doubt; see the notes after the results.", "values": {"surface_energy_J_per_m2": 0.38, "ionisation_energy_eV": 7.31, "electron_affinity_eV": 4.66, "gap_at_face_eV": 2.65, "tensile_surface_stress_averaged_over_directions_N_per_m": 0.7, "outer_atoms_move_out_from_slab_middle_A": {"F": -0.04}, "moment_within_spheres_of_topmost_atoms_μB": {"Co": 3.09}, "their_moment_within_spheres_in_the_crystal_μB": {"Co": 3.09}}, "structure": {"cell": {"a": 4.99, "b": 5.618, "c": 14.033}, "sites": [["Ba", "4a", 0.2191, 0.1483, 0.1605], ["Co", "4a", 0.1854, 0.1373, 0.4156], ["F", "4a", 0.011, 0.8705, 0.0047], ["F", "4a", 0.0348, 0.8942, 0.4847], ["F", "4a", 0.1108, 0.6406, 0.1741], ["F", "4a", 0.1574, 0.0886, 0.8289], ["F", "4a", 0.1816, 0.6118, 0.8437]], "relaxed_in": "r²SCAN+U (U = 2.3 eV on Co)", "starting_structure": "a guess, made by putting other elements into another crystal's structure, and relaxing or resizing it with learned potentials", "slab": {"atoms": 56, "thickness_A": 28.1, "surface_cell": {"a": 4.99, "b": 5.62, "gamma": 90.0}}}, "ground_state": {"method": "r²SCAN+U", "program": "dft", "energy_above_hull_meV_per_atom": 0, "magnetic_order": "antiferromagnetic"}, "notes_on_the_results": {"notes": ["A calculation of the band edges in HSE06 failed, since the slab's spins changed in one of its runs.", "The remaining notes are on the crystal's structure and ground state.", "Learned potentials relaxed some other structures of this formula and put them higher, and DFT didn't calculate them, so one may still be lower."]}, "run_times": {"this_property": ["The learned potential PET-OMat, first guess at the structure, which DFT may not use (28 atoms): 9 s on 4 vCPUs (AMD EPYC).", "The learned potential PET-OMat, screening and relaxations of candidate slabs, 4 runs: from 52 s (at most 96 atoms, 1 face) to 7.3 min (at most 200 atoms, 5 faces) on 16 vCPUs, summing to 17 min.", "r²SCAN+U relaxation in a fixed cell, 10 runs (spin-polarised): from 47 s (28 atoms, 12 k-points, cell with vacuum, 7 steps) to 12 min (84 atoms, 6 k-points, cell with vacuum, 12 steps) on 16 vCPUs, summing to 45 min.", "r²SCAN+U single point, 13 runs (spin-polarised): from 25 s (28 atoms, 42 k-points) to 5.0 min (140 atoms, 8 k-points, cell with vacuum) on 16 vCPUs, summing to 20 min.", "r²SCAN+U single point with band energies, 3 runs (spin-polarised, cell with vacuum): from 2.2 min (56 atoms, 20 k-points, bands at 38 k-points) to 12 min (140 atoms, 8 k-points, bands at 22 k-points) on 16 vCPUs (AMD EPYC), summing to 23 min.", "r²SCAN+U single point with band energies (28 atoms, 18 k-points, bands at 1 k-point, spin-polarised): 54 s on 4 vCPUs (Intel Xeon).", "HSE06 single point with band energies (28 atoms, 18 k-points, bands at 2 k-points, spin-polarised): 2.5 min on 16 vCPUs (Intel Xeon).", "HSE06 single point (28 atoms, 9 k-points, spin-polarised, cell with vacuum): 86 min on 16 vCPUs (Intel Xeon).", "HSE06 single point (84 atoms, 2 k-points, spin-polarised, cell with vacuum): 2.1 h on 32 vCPUs (Intel Xeon).", "HSE06 single point, with its SCF unconverged, 3 runs (84 atoms, spin-polarised, cell with vacuum): from 23 min (2 k-points) to 57 min (3 k-points) on 32 vCPUs (Intel Xeon), summing to 1.8 h.", "Together these used 176 vCPU-hours.", "These runs were for 4 cuts of its faces together."]}}